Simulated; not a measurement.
{"formula": "K3Na2SnP3", "space_group": "Cmce", "property": "point defect", "of": {"defect": "P vacancy", "site": ["P", "16g", 0.1583, 0.2205, 0.604]}, "method": {"name": "r²SCAN+rVV10 supercell at one k-point, searched from several starting structures in PBEsol, corrected for its size, and set against HSE06's band edges", "program": "VASP 6.6.1, with our DFT code for the band edges and the permittivity, our DFT code for the search for higher spins, and pydefect 0.10.1 for the correction", "known_error": "Seven anion vacancies' levels were 0.6 eV from measured ones on average; formation energies were 0.5 eV off for Schottky and Frenkel pairs, nearly all in halides, and a like calculation of neutral oxygen vacancies was 0.8 eV off."}, "notes": ["Charges from +3 to −3 were calculated, in a supercell of 72 atoms whose images lie 10.5 Å apart. There, at one mean-value k-point, away from Γ, VASP relaxed 16 defect structures with PBEsol, and then, with r²SCAN+rVV10, the best at each charge that the defect held. A relaxation stops, often at its first step in the second functional, once it is predicted to gain under 4 meV more in the first or 8 meV in the second, and that gain is counted. One that runs out of steps may have up to 50 meV left. The size correction (after Kumagai and Oba) uses a static permittivity of 8.6 to 13.2 by axis. Of two sites it is on the one that is lowest at a charge of +3, by 0.27 eV in PBEsol. Its other charges were started only there, and on another site its levels may differ.", "The remaining notes are on the crystal's structure and ground state.", "The gap in r²SCAN+rVV10 is typically 20 to 30% too narrow, by our tests."], "caution": "Some of these results are doubtful; see the notes after them.", "values": {"host_band_gap_eV": 1.82, "stable_charges": null, "transition_levels": [{"charges": "+2/+1", "above_valence_band_eV": null, "below_conduction_band_eV": null}, {"charges": "+1/0", "above_valence_band_eV": null, "below_conduction_band_eV": null}], "formation_energy_with_fermi_level_at_valence_band_top_eV": {"+2": -0.42, "+1": -0.41, "0": 1.04, "-1": null}, "formation_energy_with_fermi_level_in_mid_gap_eV": 0.51, "growth_for_these_energies": {"favours_the_defect": "most", "chemical_potentials_from_elements_at_0_K_eV": {"P": -1.11}, "in_equilibrium_with": ["solid KSn from the Materials Project", "solid Na₃P from the Materials Project", "solid K₂NaP (structure by analogy)"]}, "opposite_growth": {"chemical_potentials_from_elements_at_0_K_eV": {"P": -0.45}, "in_equilibrium_with": ["solid Na₅SnP₃ from the Materials Project", "solid K₂P₃ from the Materials Project", "solid KSnP (structure by analogy)"], "adds_to_formation_energy_eV": 0.66}, "unpaired_electrons": {"+2": 1, "+1": 0, "0": 1}, "capture_of_a_carrier": {"charge_before": 0, "captures": "hole", "zero_phonon_line_eV": 1.44, "relaxation_energy_eV": 0.25, "mean_phonon_energy_meV": 25, "huang_rhys_factor": null, "classical_barrier_to_nonradiative_capture_eV": null, "emission_peak_if_radiative_eV": 1.2, "emission_width_at_300_K_eV": 0.28}}, "structure": {"cell": {"a": 19.827, "b": 6.617, "c": 14.904}, "sites": [["K", "8f", 0, 0.2359, 0.1802], ["K", "16g", 0.1673, 0.228, 0.8239], ["Na", "8d", 0.0808, 0, 0], ["Na", "8d", 0.2446, 0, 0], ["Sn", "8d", 0.4114, 0, 0], ["P", "8f", 0, 0.2043, 0.407], ["P", "16g", 0.1583, 0.2205, 0.604]], "relaxed_in": "r²SCAN+rVV10", "starting_structure": "a calculated one from the Materials Project"}, "ground_state": {"method": "r²SCAN+rVV10", "program": "our DFT code", "energy_above_hull_meV_per_atom": 0, "magnetic_order": "none"}, "notes_on_the_results": {"notes": ["Aligned by the mean electrostatic potential, HSE06's valence-band top lies 0.27 eV below r²SCAN+rVV10's, and its conduction-band bottom 0.10 eV above r²SCAN+rVV10's, whose gap is 1.45 eV with the supercell's settings. These values leave out spin–orbit coupling, which hardly changes the ground state's gap. Unless it is said below, a deep level stays put while those edges move, so its depth changes by that edge's shift.", "It isn't known whether the defect can turn negative.", "At a charge of +2, with one unpaired electron and 74% of the atoms' spin on three P and one Sn, its nearest Sn (at first 2.54 Å away) moves about 0.15 Å outwards, and its 3 nearest Na (at first 2.86 to 2.96 Å away) move about 0.15 Å outwards. At a charge of +1, its nearest Sn (at first 2.54 Å away) moves about 0.1 Å inwards, and its 3 nearest Na (at first 2.86 to 2.96 Å away) move about 0.1 Å outwards. At a charge of 0, with one unpaired electron and 50% of the atoms' spin on three K, one Sn and one P, its nearest Sn (at first 2.54 Å away) moves about 0.05 Å inwards, and its 3 nearest Na (at first 2.86 to 2.96 Å away) move about 0.05 Å outwards.", "Where a closed shell's last filled and first empty orbitals lay close in energy and were at least partly localised, our DFT code relaxed it in r²SCAN+rVV10 both without spin and as a triplet. For the charge of +3, where they lay 0.06 eV apart, the triplet puts a hole into the valence band, and so isn't counted as a state of the defect; its total energy is 0.06 eV lower than the closed shell's. With the true, wider gap the defect might hold such a triplet, so the spin at +3 is unsure in r²SCAN+rVV10. No state with opposed spins and no net moment was sought.", "At a charge of 0 the defect can capture a hole from the valence-band top, which frees 1.44 eV. The atoms then move, by 2.1 amu^½ Å in mass-weighted distance, and give 0.25 eV to phonons, so the emission peaks at 1.20 eV. Of that relaxation, 0.12 eV is the correction for the cell's size, mostly for the ions' polarisation beyond it. The motion and its forces are only those within the cell. By the forces that set off that motion, the phonons' mean energy is 25 meV. That makes the band 0.18 eV wide at half its height in the cold, and 0.28 eV at 300 K. The classical barrier to capture and the Huang–Rhys factor are too sensitive to the small forces that were left on the initial structure to be given. Any error in HSE06's gap passes into these energies. Stiff modes rule the phonons' mean energy, so a Huang–Rhys factor made from it would be a lower bound. In our tests in GaN, this method's emission peaks were 0.15 to 0.9 eV too low.", "This method gives each carrier all of its band edge's move from r²SCAN to HSE06, or none of it, though a carrier may really take a part. Carriers that several atoms near the defect share are given none, which may leave the calculated state too low at a charge of +3 and +2. Carriers in a wide orbital are given all of it, which raises the calculated state by 0.1 eV at a charge of −1, and may be too much. So the energy at a charge of +3 turns on that, and isn't settled. That leaves the list of stable charges and the level (+2/+1) unsettled.", "A separate search, for the crystal's doping limits, found this defect lower at a charge of −1, though perhaps on another site. So a stable charge or a level may be missing or wrong here.", "These numbers aren't settled, and are only for information. With the Fermi level at the valence-band top, the formation energy came out at 0.00 eV at a charge of +3. Counted from the valence-band top, the runs put the level (+2/+1) at 0.02 eV.", "With the Fermi level less than 0.41 eV above the valence-band top its energy is below zero, so it would form until it had pushed the Fermi level back.", "At a charge of −1, where it isn't stable, the last carriers may be the band's own, which only so small a cell holds near the defect.", "At some charges this defect may have a lower structure than the one that is described here, on this site or another. So the values that this is likeliest to change aren't given, and the others are for the structures that were found."]}, "run_times": {"this_property": ["Our DFT code, r²SCAN single point (36 atoms, 12 k-points): 25 s on 4 vCPUs (AMD EPYC).", "Our DFT code, r²SCAN single point (36 atoms, 48 k-points): 17 s on 16 vCPUs (AMD EPYC).", "Our DFT code, r²SCAN single point with band energies, 3 runs (36 atoms): from 10 s (24 k-points, bands at 4 k-points) to 27 s (12 k-points, bands at 59 k-points) on 16 vCPUs (AMD EPYC), summing to 57 s.", "Our DFT code, HSE06 single point with band energies (36 atoms, 6 k-points, bands at 2 k-points): 2.8 min on 32 vCPUs (Intel Xeon).", "Our DFT code, r²SCAN DFPT Γ-point phonons, permittivity and Born charges with their ground state (36 atoms, 16 k-points, further k-points of its own for the field's response): 3.0 min on 16 vCPUs (AMD EPYC).", "pydefect, finite-size charge corrections, 23 runs: 2 to 4 s each on 4 vCPUs, summing to 56 s.", "Our DFT code, r²SCAN+rVV10 relaxation of a supercell's atoms, to compare its spins, 2 runs (71 atoms, 1 k-point): 4.1 min (3 steps) and 9.9 min (spin-polarised, 4 steps) on 4 vCPUs (Intel Xeon).", "Its runs, timed or not, include those on the perfect crystal, and any on an element, but not those behind its hull of competing phases."]}}